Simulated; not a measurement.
{"formula": "CaFeSi3", "space_group": "I4mm", "property": "relaxed structure and formation energy", "method": {"name": "r²SCAN", "program": "dft", "known_error": "On magnetic metals in our tests, it missed measured formation enthalpies by 0.08 eV per atom and volumes by 2% on average. Its competing phases and elements may have used any of our builds. Put on one zero, their energies agreed within 0.13 meV per atom in nine of ten, but about one magnetic run in fifty ended in another state."}, "notes": ["A learned potential took the relaxation's first steps, and DFT finished it. No distortion of lower symmetry was looked for, except any that an order of spins or orbitals brings, so the crystal may be unstable against one.", "The hull is built from a list of measured and predicted phases of these elements, in the same method. Most of those were relaxed by a learned potential and then loosely by DFT, which in a few left the potential's cell as it was.", "In our tests the cohesive energies of 22 transition metals missed by 0.4 eV per atom on average, and a compound carries its elements' errors in proportion.", "The states at the Fermi level are averaged over about 0.1 eV.", "A label such as Si1 counts that element's sites, in the structure's order.", "The formation energy is relative to fcc Ca, ferromagnetic bcc Fe and diamond Si.", "Our list of phases has no other structure of this formula, so none was compared.", "r²SCAN puts the magnetic metals Cr, Fe and Co too low in energy beside many of their compounds, so one that has been made can seem unstable, most of all where that element is among its competing phases. In our tests, the formation energies of CoSb, Co₂P, Zr₂Co, HfCo₂, FeGe, FeSi and Cr₃Si lay about 0.1 to 0.2 eV per atom above measured ones, but those of Pt's alloys with Cr or Fe (CrPt₃, FePt, FePt₃ and Fe₃Pt) lay about as far below."], "caution": "Some of these results are doubtful; see the notes after them.", "values": {"formation_energy_eV_per_atom": -0.238, "energy_above_hull_meV_per_atom": 176, "cohesive_energy_eV_per_atom": 4.39, "band_gap_eV": 0.0, "states_at_fermi_level_per_eV_per_atom": 0.5, "unenhanced_sommerfeld_coefficient_mJ_per_K2_per_mol_of_atoms": 1.17, "density_g_per_cm3": 3.74, "volume_Å3_per_atom": 16.02, "magnetic_order": "antiferromagnetic", "kind_of_order_is_decided_in_this_method": false, "net_moment_μB_per_formula_unit": 0.0, "dimensions_of_bonding": 3, "is_polar": true, "nearest_neighbours_Å": {"Fe–Si": 2.26, "Ca–Si": 2.95}, "neighbours": {"Ca": "12 Si (4 at 2.95, 4 at 3.16 and 4 at 3.23 Å) and 4 Fe at 3.21 Å", "Fe": "5 Si (4 at 2.26 and 1 at 2.28 Å) and 4 Ca at 3.21 Å", "Si1": "1 Fe at 2.28 Å, 4 Si at 2.60 Å and 4 Ca at 2.95 Å", "Si2": "2 Fe at 2.26 Å (126° apart), 6 Si (2 at 2.60 and 4 at 2.84 Å) and 4 Ca (2 at 3.16 and 2 at 3.23 Å) [distorted cuboctahedron]"}, "lowest_mixture_of_other_formulas": [{"formula": "FeSi2", "space_group": "Cmce", "share_of_atoms": 0.6, "formation_energy_eV_per_atom": -0.284, "structure_is_from": "the Materials Project"}, {"formula": "CaSi", "space_group": "Cmcm", "share_of_atoms": 0.4, "formation_energy_eV_per_atom": -0.609, "structure_is_from": "the Materials Project"}], "energy_above_that_mixture_meV_per_atom": 176}, "structure": {"cell": {"a": 4.017, "c": 9.927}, "sites": [["Ca", "2a", 0, 0, 0], ["Fe", "2a", 0, 0, 0.349], ["Si", "2a", 0, 0, 0.5787], ["Si", "4b", 0, 0.5, 0.2452]], "relaxed_in": "r²SCAN", "before_relaxation": {"source": "a calculated one from the Open Quantum Materials Database", "space_group": "I4mm", "cell": {"a": 4.045, "c": 9.843}, "sites": [["Ca", "2a", 0, 0, 0], ["Fe", "2a", 0, 0, 0.3478], ["Si", "2a", 0, 0, 0.5773], ["Si", "4b", 0, 0.5, 0.2448]]}}, "notes_on_the_results": {"notes": ["The magnetic order is undecided, since the lowest states are too close to rank with confidence. DFT often gives a metal weak moments that the real one lacks, so this one's may not be real."]}, "run_times": {"relaxation_and_ground_state": ["The learned potential PET-OMat, first guess at the structure, which DFT may not use (5 atoms): 6 s on 4 vCPUs (AMD EPYC).", "r²SCAN single point, 14 runs: from 7 s (5 atoms, 576 k-points, light settings) to 42 s (5 atoms, 1,152 k-points, spin-polarised) on 4 vCPUs (Intel Xeon), summing to 4.9 min.", "r²SCAN single point, 3 runs (10 atoms, spin-polarised): from 6 s (288 k-points, light settings) to 8 s (576 k-points) on 16 vCPUs (AMD EPYC), summing to 20 s.", "r²SCAN relaxation, 4 runs (5 atoms): from 16 s (512 k-points, 5 steps) to 36 s (400 k-points, spin-polarised, 6 steps) on 4 vCPUs (Intel Xeon), summing to 1.7 min.", "r²SCAN relaxation (10 atoms, 240 k-points, spin-polarised, 5 steps): 12 s on 16 vCPUs (AMD EPYC).", "r²SCAN single point with band energies (10 atoms, 576 k-points, bands at 252 k-points, spin-polarised): 38 s on 16 vCPUs (Intel Xeon).", "Together these used 45 vCPU-minutes."]}}